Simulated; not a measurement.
{"formula": "Ca3(SeO3)2Cl2", "space_group": "C2", "property": "refractive index and optical absorption", "method": {"name": "r²SCAN by independent particles, moved to HSE06's gap, without excitons, local fields, phonons or spin–orbit coupling", "program": "dft", "known_error": "In our tests on 54 crystals with direct gaps over 1.2 eV, it missed the refractive index measured below the gap by 3% on average, while Abbe numbers were about a quarter too high, and absorption near the edge was often only half the measured."}, "notes": ["Local fields, which are strong in a molecule or a molecular ion, would lower the index most along its bonds, and can halve the birefringence.", "Coordinates of k are in the reciprocal axes of the conventional cell.", "The remaining notes are on the crystal's structure and ground state.", "The gap in r²SCAN is typically 20 to 30% too narrow, by our tests."], "values": {"refractive_index_at_long_wavelengths": 1.79, "electronic_permittivity": 3.2, "refractive_index_at_589_nm": 1.81, "refractive_index_at_589_nm_by_polarisation": {"at 9° from c": 1.74, "along b": 1.84, "nearly perpendicular to the bc plane": 1.86}, "birefringence_at_long_wavelengths": 0.113, "birefringence_at_589_nm": 0.121, "abbe_number": 43, "onset_of_direct_absorption_at_1_per_μm_eV": 5.59, "onset_above_band_gap_eV": 0.06, "onset_of_direct_absorption_at_10_per_μm_eV": 6.4, "direct_absorption_at_589_nm_per_μm": 0, "efficiency_of_an_ideal_solar_cell_0.5_μm_thick_by_direct_absorption_percent": 0.0}, "structure": {"cell": {"a": 12.502, "b": 5.4, "c": 6.512, "beta": 97.77}, "sites": [["Ca", "2a", 0, 0, 0], ["Ca", "4c", 0.2179, 0.5534, 0.2053], ["Se", "4c", 0.0892, 0.5556, 0.7354], ["Cl", "4c", 0.1631, 0.085, 0.3816], ["O", "4c", 0.0371, 0.623, 0.2237], ["O", "4c", 0.1254, 0.3029, 0.8886], ["O", "4c", 0.154, 0.7818, 0.8942]], "relaxed_in": "r²SCAN", "starting_structure": "a guess, made by putting other elements into another crystal's structure, and relaxing or resizing it with learned potentials"}, "ground_state": {"method": "r²SCAN", "program": "dft", "energy_above_hull_meV_per_atom": 0, "magnetic_order": "none"}, "notes_on_the_results": {"notes": ["Every transition is moved up by 1.02 eV, which makes the least direct gap 5.55 eV, as in HSE06. The band gap in HSE06 is 5.53 eV, and without phonons nothing is absorbed between the two.", "The transition across r²SCAN's least direct gap, at a point near k = (0.99, 0.34, −0.5), is weak: its Kane energy 2|p|²/m is 0.14 eV, as a mean over polarisations. The first transition at that point whose mean Kane energy is 1 eV or more lies 1.80 eV higher.", "Some polarisation reaches 1 per μm at 5.56 eV, and at 6.37 eV all of them do, a spread of 0.81 eV. The first polarisation lies along b and the last at 16° from c, 90° apart.", "Up to 13 eV, the mean ε₂, smoothed by 0.1 eV, has peaks of 3.6 at 7.4 eV, 4.6 at 9.6 eV, 3.6 at 11.2 eV and 3.3 at 12.1 eV.", "The onsets share the error of HSE06's gap. In our tests on crystals other than halides to which it gave 4 to 6 eV, HSE06 missed 14 measured band gaps by 0.4 eV on average, nearly always too narrow, and 28 edges of absorption by as much, either way."]}, "run_times": {"this_property": ["HSE06 single point with band energies (13 atoms, 30 k-points, bands at 6 k-points): 16 s on 16 vCPUs (Intel Xeon).", "r²SCAN single point with independent-particle optics (13 atoms, 90 k-points, 116 bands, k·p interpolation between the k-points): 95 s on 4 vCPUs (Intel Xeon).", "r²SCAN single point with independent-particle optics (13 atoms, 90 k-points, 1 k-point for the optics, 43 empty bands): 49 s on 4 vCPUs (Intel Xeon).", "Together these used 14 vCPU-minutes."]}}